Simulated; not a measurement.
{"formula": "MgZn4O5", "space_group": "P3m1", "property": "spontaneous polarisation and its reversal", "method": {"name": "r²SCAN, by the Berry phase along a path from a relaxed non-polar structure, at 0 K", "program": "The DFT code, with our own scripts for that structure, the path, the branch and the barrier", "known_error": "In our tests on 22 ferroelectric phases, the polarisation at 0 K was typically 28% from the one measured at finite temperature and usually too high, by half or more in all five with barriers under 5 meV per atom. At worst it was 6.6 times the measured one in SrBi₂Ta₂O₉ and 3.5 times in Sn₂P₂S₆, or 1.9 and 2.3 times other published values, which we took up only after seeing those misses. No measurement tests the barrier or the field."}, "notes": ["The polarisation is the change from the reference, a non-polar structure halfway to the reversed crystal, on the one branch that the Berry phase follows over 6 points of a path from there to the crystal, which are interpolated and not relaxed. It is the charge that this route carries, and one that moves other atoms, or turns whole molecules, can give another size or the opposite sign.", "The reference was relaxed with its symmetry held, and is given with its own axes, origin and order of sites.", "The shifts of the crystal's sites run from the reference to the crystal, and are measured from the mean of the O atoms.", "The ideal field comes from the path's steepest slope of the energy against the polarisation, with the whole crystal turning over at once. Real crystals switch at far lower fields, by moving the walls between domains, if they don't break down first.", "Of two possible references that were found, DFT was given only the one that a learned potential, PET-OMat, chose after relaxing each itself. No value here is the potential's.", "The remaining notes are on the crystal's structure and ground state.", "The gap of an oxide of Zn, Cd, In or tetravalent Sn in r²SCAN is often half the real one."], "caution": "Some of these results are doubtful; see the notes after them.", "structure": {"cell": {"a": 3.246, "c": 25.893}, "sites": [["Mg", "1a", 0, 0, 0], ["Mg", "1a", 0, 0, 0.1992], ["Zn", "1a", 0, 0, 0.3981], ["Zn", "1a", 0, 0, 0.5985], ["Zn", "1a", 0, 0, 0.7991], ["Zn", "1b", "1/3", "2/3", 0.0984], ["Zn", "1b", "1/3", "2/3", 0.2977], ["Zn", "1b", "1/3", "2/3", 0.4983], ["Zn", "1b", "1/3", "2/3", 0.6988], ["Zn", "1b", "1/3", "2/3", 0.8992], ["O", "1a", 0, 0, 0.1228], ["O", "1a", 0, 0, 0.3215], ["O", "1a", 0, 0, 0.5219], ["O", "1a", 0, 0, 0.7225], ["O", "1a", 0, 0, 0.9236], ["O", "1b", "1/3", "2/3", 0.0221], ["O", "1b", "1/3", "2/3", 0.2214], ["O", "1b", "1/3", "2/3", 0.4217], ["O", "1b", "1/3", "2/3", 0.6222], ["O", "1b", "1/3", "2/3", 0.8227]], "relaxed_in": "r²SCAN", "starting_structure": "a calculated one from the Materials Project"}, "values": {"spontaneous_polarisation_μC_per_cm2": 82.5, "switching_barrier_upper_bound_meV_per_atom": 41.3, "polar_well_depth_upper_bound_meV_per_atom": 38.7, "ideal_switching_field_upper_bound_MV_per_cm": 19.6, "its_components_along_the_axes_μC_per_cm2": {"c": -82.5}, "quanta_between_branches_μC_per_cm2": {"c": 176}, "shifts_along_the_polarisation_Å": {"Mg1": 0.62, "Mg2": 0.55, "Zn1": 0.56, "Zn2": 0.61, "Zn3": 0.66, "Zn4": 0.62, "Zn5": 0.56, "Zn6": 0.59, "Zn7": 0.64, "Zn8": 0.67, "O1": -0.01, "O2": -0.08, "O3": -0.02, "O4": 0.02, "O5": 0.06, "O6": 0.05, "O7": -0.02, "O8": -0.04, "O9": 0.0, "O10": 0.05}, "reference_band_gap_eV": 1.47, "reference_energy_above_the_crystal_meV_per_atom": 38.7, "reference_structure": {"space_group": "P-6m2", "cell": {"a": 3.439, "c": 21.93}, "sites": [["Mg", "2g", 0, 0, 0.4019], ["Zn", "1a", 0, 0, 0], ["Zn", "1d", "1/3", "2/3", 0.5], ["Zn", "2g", 0, 0, 0.2024], ["Zn", "2h", "1/3", "2/3", 0.1011], ["Zn", "2h", "1/3", "2/3", 0.3027], ["O", "1b", 0, 0, 0.5], ["O", "1c", "1/3", "2/3", 0], ["O", "2g", 0, 0, 0.1012], ["O", "2g", 0, 0, 0.3037], ["O", "2h", "1/3", "2/3", 0.2023], ["O", "2h", "1/3", "2/3", 0.4017]]}}, "ground_state": {"method": "r²SCAN", "program": "dft", "energy_above_hull_meV_per_atom": 22, "magnetic_order": "none"}, "notes_on_the_results": {"notes": ["The path has a hump, 67% of the way from the crystal to the reference. It may be far smaller or absent on a better path, and another route could be easier. Without the hump, the barrier would be the reference's own height.", "The path has a gap at every point that was calculated."]}, "run_times": {"this_property": ["The learned potential PET-OMat, screening of polarisation-switching paths (20 atoms, 2 paths): 12 s on 4 vCPUs (Intel Xeon).", "r²SCAN relaxation (20 atoms, 49 k-points, 12 steps): 98 s on 4 vCPUs (AMD EPYC).", "r²SCAN relaxation (20 atoms, 98 k-points, 2 steps): 22 s on 16 vCPUs (AMD EPYC).", "r²SCAN single point (20 atoms, 242 k-points): 17 s on 4 vCPUs (AMD EPYC).", "r²SCAN single point with band energies, 2 runs (20 atoms, 98 k-points): 23 s (bands at 39 k-points) and 24 s (bands at 6 k-points) on 4 vCPUs (AMD EPYC).", "r²SCAN single point with Berry-phase polarisation, 6 runs (20 atoms, 200 k-points): 75 to 79 s each on 4 vCPUs (AMD EPYC), summing to 7.7 min.", "Together these used 48 vCPU-minutes."]}}